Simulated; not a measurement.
{"formula": "CaLa3Rh", "space_group": "Pm-3m", "property": "plasma frequency and Fermi velocity", "method": {"name": "r²SCAN", "program": "Our DFT code and BoltzTraP2 26.3.1", "known_error": "In our tests on 28 metals, its plasma frequencies missed the measured ones by 13% in the median and were mostly too high, most of all in the magnets Fe and FeSn, at 1.7 and 2.6 times the measured."}, "notes": ["BoltzTraP2 interpolated the bands from 280 irreducible k-points. The sums over the Fermi surface are at 300 K, without spin–orbit coupling. The plasma frequency is Drude's, unscreened. All electrons are taken to have one mean free path λ, which isn't calculated. Correlations that make electrons heavier are left out."], "values": {"plasma_frequency_eV": 2.99, "rms_fermi_velocity_1e5_m_per_s": 2.9, "resistivity_times_mean_free_path_1e-16_ohm_m2": 18.4}, "structure": {"cell": {"a": 5.714}, "sites": [["Ca", "1a", 0, 0, 0], ["La", "3c", 0, 0.5, 0.5], ["Rh", "1b", 0.5, 0.5, 0.5]], "relaxed_in": "r²SCAN", "starting_structure": "a calculated one from the Alexandria database"}, "ground_state": {"method": "r²SCAN", "program": "our DFT code", "energy_above_hull_meV_per_atom": 78, "magnetic_order": "none"}, "repeats": [{"of": "a sum over the Fermi surface", "report": ["Fermi surface at 300 K, on the structure that our DFT code relaxed, by BoltzTraP2 on VASP's bands in r²SCAN without spin–orbit coupling.", "The plasma frequency is 2.99 eV in all directions. The root-mean-square velocity is 2.91 × 10⁵ m/s. On its own k-mesh and at 300 K, this sum has 1.51 states per eV and atom at the Fermi level.", "With one mean free path for all electrons, the resistivity times that path is 18.5 × 10⁻¹⁶ Ω m² in all directions.", "Each run chooses its own uniform k-mesh, which here has 8,788 points, so part of any difference from another run may be the mesh's."], "run_times": {"this_calculation": ["BoltzTraP2, band interpolation and Boltzmann transport, 4 runs (5 atoms, 5 bands): from 3 s (28 irreducible k-points) to 6 s (280 irreducible k-points) on 4 vCPUs, summing to 15 s."]}}], "notes_on_the_results": {"notes": ["On their own k-mesh, these sums have 1.51 states per eV and atom at the Fermi level."]}, "run_times": {"this_property": ["Our DFT code, r²SCAN single point with band energies, 3 runs (5 atoms, 256 k-points): from 8 s (bands at 28 k-points) to 14 s (bands at 140 k-points) on 4 vCPUs (AMD EPYC), summing to 32 s.", "Our DFT code, r²SCAN single point with band energies, 4 runs (5 atoms, 256 k-points): from 7 s (bands at 320 k-points) to 10 s (bands at 280 k-points) on 16 vCPUs, summing to 37 s.", "BoltzTraP2, band interpolation and Boltzmann transport, 4 runs (5 atoms, 5 bands): from 2 s (28 irreducible k-points) to 4 s (280 irreducible k-points) on 4 vCPUs (Intel Xeon), summing to 12 s.", "Together these used 13 vCPU-minutes."]}}